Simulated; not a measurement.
{"material": "amorphous Si₀.₉P₀.₁O₂.₀₅ on 4H-SiC", "family": "amorphous insulators on GaN and silicon carbide", "design": {"channel": "4H-SiC", "host": "Si", "guest": "P", "share": 0.1, "nitrogen": 0}, "what": "one periodic stack of amorphous Si₀.₉P₀.₁O₂.₀₅ and 4H-SiC(0001), with two interfaces", "formula": "C120H24O84P4Si151", "method": "Quenched from the melt with the learned potential PET-MAD, and partly relaxed in r²SCAN with the channel's inner planes held. The barriers use this stack's line-up, HSE06 edges for the channel, and dielectric-dependent PBE0 edges for the vibrating glass. The channel is two mirrored halves, whose backs are capped with hydrogen and face each other across a gap.", "check_against_measurements": {"summary": "Barriers for holes were compared with 18 photoemission values from three groups, mostly of simple oxides on GaN. A change of insulator within one group's values was 0.63 eV off, against 1.03 eV for predicting no change, but among the metal oxides alone it was hardly better than predicting no change. Barriers for electrons failed the same check (1.6 eV off, no better than no change), and oxynitrides, the interface's own dipole and the other properties are unchecked.", "properties": {"barrier for holes": {"bar": "missed, with an error in a change of 0.63 eV, where 0.5 was allowed and predicting no change gives 1.03", "least_change_taken_as_resolved": "0.65 eV"}}, "failed": {"barrier for electrons": "an error in a change of 1.63 eV, against a bar of 0.50 and 1.60 for predicting no change"}}, "known_limit": "Against 12 measured cases on GaN and SiC, ten of this method's conduction edges were within about 0.8 eV, as often high as low. MgO's was about 3 eV too low, and that of an oxide of Al and Ti 1.5 eV too high. So a change in the barrier for electrons between insulators was no better than predicting none.", "caveats": ["By our own rule, a cell is partly crystallised if its cations' strongest Bragg peak is over half a perfect crystal's. Glassy ones have 0.15 to 0.4 of it, and some lie between.", "The hybrid's gaps of these glasses can miss those of real films by about 2 eV either way. Silica's is 9.9 eV against a measured 8.9 (Afanas'ev and Stesmans, 2000), and MgO's barriers on GaN are 2.3 eV for holes and 0.1 for electrons, against a measured 1.2 and 2.8 (Supardan and colleagues, 2019)."], "against_photoemission": "This very pair wasn't compared. In the check's SiO₂ on 4H-SiC, the insulator's conduction edge over the channel's valence edge is 0.13 eV above one group's measured value, and the barrier for holes is 0.88 eV above one group's measured value. This design may miss by another amount.", "quench_ps": 13.8, "partly_crystallised": false, "strongest_bragg_peak_of_the_cations": 0.282, "barriers_ev": {"electrons": 3.663, "holes": 2.913}, "r2scan_gap_at_one_k_point_ev": 2.299, "largest_force_left_ev_angstrom": 0.053, "structure_from_learned_potential": {"lattice_angstrom": [[9.228, 5.328, 0.0], [-9.228, 5.328, 0.0], [0.0, 0.0, 45.531]], "sites_fractional": [["Si", 0.0068, 0.5099, 0.6036], ["Si", 0.1695, 0.8403, 0.5992], ["Si", 0.0076, 0.0023, 0.6006], ["Si", 0.1669, 0.3355, 0.5996], ["Si", 0.3358, 0.6667, 0.5999], ["Si", 0.3372, 0.1748, 0.6048], ["Si", 0.5022, 0.505, 0.6025], ["Si", 0.6616, 0.8323, 0.6014], ["Si", 0.4928, 0.9983, 0.6033], ["Si", 0.6742, 0.3385, 0.6052], ["Si", 0.8357, 0.6771, 0.6012], ["Si", 0.8342, 0.1624, 0.6045], ["C", 0.1703, 0.6703, 0.5879], ["C", 0.3358, 0.0079, 0.5877], ["C", 0.1703, 0.1699, 0.5878], ["C", 0.3355, 0.5008, 0.5868], ["C", 0.4992, 0.8369, 0.5874], ["C", 0.5066, 0.339, 0.5904], ["C", 0.6664, 0.6692, 0.5874], ["C", 0.8346, 0.9986, 0.5893], ["C", 0.6671, 0.1664, 0.5913], ["C", 0.8376, 0.5064, 0.5902], ["C", 0.0023, 0.8358, 0.5862], ["C", 0.9964, 0.3358, 0.5894], ["Si", 0.167, 0.6667, 0.5463], ["Si", 0.3342, 0.0022, 0.5466], ["Si", 0.1679, 0.1669, 0.5465], ["Si", 0.3342, 0.5, 0.546], ["Si", 0.4998, 0.8343, 0.5463], ["Si", 0.5013, 0.3342, 0.5477], ["Si", 0.6664, 0.6668, 0.5463], ["Si", 0.8333, 0.9998, 0.547], ["Si", 0.6665, 0.1666, 0.5479], ["Si", 0.8338, 0.5008, 0.5475], ["Si", 0.0001, 0.8337, 0.5456], ["Si", 0.9983, 0.3336, 0.5472], ["C", 0.1667, 0.5, 0.5329], ["C", 0.3333, 0.8333, 0.5329], ["C", 0.1667, 1.0, 0.5329], ["C", 0.3333, 0.3333, 0.5329], ["C", 0.5, 0.6667, 0.5329], ["C", 0.5, 0.1667, 0.5329], ["C", 0.6667, 0.5, 0.5329], ["C", 0.8333, 0.8333, 0.5329], ["C", 0.6667, 1.0, 0.5329], ["C", 0.8333, 0.3333, 0.5329], ["C", 0.0, 0.6667, 0.5329], ["C", 0.0, 0.1667, 0.5329], ["Si", 0.1667, 0.5, 0.4913], ["Si", 0.3333, 0.8333, 0.4913], ["Si", 0.1667, 1.0, 0.4913], ["Si", 0.3333, 0.3333, 0.4913], ["Si", 0.5, 0.6667, 0.4913], ["Si", 0.5, 0.1667, 0.4913], ["Si", 0.6667, 0.5, 0.4913], ["Si", 0.8333, 0.8333, 0.4913], ["Si", 0.6667, 1.0, 0.4913], ["Si", 0.8333, 0.3333, 0.4913], ["Si", 0.0, 0.6667, 0.4913], ["Si", 0.0, 0.1667, 0.4913], ["C", 0.1667, 0.6667, 0.4774], ["C", 0.3333, 0.0, 0.4774], ["C", 0.1667, 0.1667, 0.4774], ["C", 0.3333, 0.5, 0.4774], ["C", 0.5, 0.8333, 0.4774], ["C", 0.5, 0.3333, 0.4774], ["C", 0.6667, 0.6667, 0.4774], ["C", 0.8333, 0.0, 0.4774], ["C", 0.6667, 0.1667, 0.4774], ["C", 0.8333, 0.5, 0.4774], ["C", 0.0, 0.8333, 0.4774], ["C", 0.0, 0.3333, 0.4774], ["Si", 0.1667, 0.6667, 0.436], ["Si", 0.3333, 0.0, 0.436], ["Si", 0.1667, 0.1667, 0.436], ["Si", 0.3333, 0.5, 0.436], ["Si", 0.5, 0.8333, 0.436], ["Si", 0.5, 0.3333, 0.436], ["Si", 0.6667, 0.6667, 0.436], ["Si", 0.8333, 0.0, 0.436], ["Si", 0.6667, 0.1667, 0.436], ["Si", 0.8333, 0.5, 0.436], ["Si", 0.0, 0.8333, 0.436], ["Si", 0.0, 0.3333, 0.436], ["C", 1.0, 0.5, 0.4223], ["C", 0.1667, 0.8333, 0.4223], ["C", 0.0, 0.0, 0.4223], ["C", 0.1667, 0.3333, 0.4223], ["C", 0.3333, 0.6667, 0.4223], ["C", 0.3333, 0.1667, 0.4223], ["C", 0.5, 0.5, 0.4223], ["C", 0.6667, 0.8333, 0.4223], ["C", 0.5, 1.0, 0.4223], ["C", 0.6667, 0.3333, 0.4223], ["C", 0.8333, 0.6667, 0.4223], ["C", 0.8333, 0.1667, 0.4223], ["Si", 1.0, 0.5, 0.3807], ["Si", 0.1667, 0.8333, 0.3807], ["Si", 0.0, 0.0, 0.3807], ["Si", 0.1667, 0.3333, 0.3807], ["Si", 0.3333, 0.6667, 0.3807], ["Si", 0.3333, 0.1667, 0.3807], ["Si", 0.5, 0.5, 0.3807], ["Si", 0.6667, 0.8333, 0.3807], ["Si", 0.5, 1.0, 0.3807], ["Si", 0.6667, 0.3333, 0.3807], ["Si", 0.8333, 0.6667, 0.3807], ["Si", 0.8333, 0.1667, 0.3807], ["C", 0.1667, 0.6667, 0.3668], ["C", 0.3333, 0.0, 0.3668], ["C", 0.1667, 0.1667, 0.3668], ["C", 0.3333, 0.5, 0.3668], ["C", 0.5, 0.8333, 0.3668], ["C", 0.5, 0.3333, 0.3668], ["C", 0.6667, 0.6667, 0.3668], ["C", 0.8333, 0.0, 0.3668], ["C", 0.6667, 0.1667, 0.3668], ["C", 0.8333, 0.5, 0.3668], ["C", 0.0, 0.8333, 0.3668], ["C", 0.0, 0.3333, 0.3668], ["H", 0.1667, 0.6667, 0.3433], ["H", 0.3333, 0.0, 0.3433], ["H", 0.1667, 0.1667, 0.3433], ["H", 0.3333, 0.5, 0.3433], ["H", 0.5, 0.8333, 0.3433], ["H", 0.5, 0.3333, 0.3433], ["H", 0.6667, 0.6667, 0.3433], ["H", 0.8333, 0.0, 0.3433], ["H", 0.6667, 0.1667, 0.3433], ["H", 0.8333, 0.5, 0.3433], ["H", 0.0, 0.8333, 0.3433], ["H", 0.0, 0.3333, 0.3433], ["Si", 0.0047, 0.4984, 0.0002], ["Si", 0.171, 0.8384, 0.9984], ["Si", 0.002, 0.0043, 0.9995], ["Si", 0.1703, 0.3322, 0.0008], ["Si", 0.3406, 0.6698, 0.998], ["Si", 0.3312, 0.1674, 0.0027], ["Si", 0.5023, 0.5015, 0.0016], ["Si", 0.6645, 0.836, 0.9986], ["Si", 0.4987, 0.0053, 0.0016], ["Si", 0.6664, 0.3353, 0.0019], ["Si", 0.8318, 0.6646, 0.9998], ["Si", 0.833, 0.1737, 0.0004], ["C", 0.1712, 0.6702, 0.0114], ["C", 0.3314, 0.0013, 0.0151], ["C", 0.1663, 0.1664, 0.0153], ["C", 0.3348, 0.5022, 0.0133], ["C", 0.5006, 0.8372, 0.0134], ["C", 0.4984, 0.333, 0.0151], ["C", 0.6684, 0.671, 0.014], ["C", 0.833, 0.0026, 0.0118], ["C", 0.6658, 0.1687, 0.0147], ["C", 0.8371, 0.501, 0.0141], ["C", 0.0007, 0.8341, 0.0115], ["C", 0.0039, 0.3334, 0.0145], ["Si", 0.1678, 0.6677, 0.0544], ["Si", 0.3326, 0.9999, 0.0561], ["Si", 0.1664, 0.1665, 0.0562], ["Si", 0.3334, 0.5007, 0.0552], ["Si", 0.5, 0.8336, 0.0551], ["Si", 0.4995, 0.3331, 0.0562], ["Si", 0.6672, 0.6679, 0.0553], ["Si", 0.8331, 0.0002, 0.0546], ["Si", 0.6666, 0.167, 0.0559], ["Si", 0.8343, 0.5003, 0.0555], ["Si", 0.0002, 0.8333, 0.0546], ["Si", 0.0007, 0.3332, 0.0556], ["C", 0.1667, 0.5, 0.069], ["C", 0.3333, 0.8333, 0.069], ["C", 0.1667, 1.0, 0.069], ["C", 0.3333, 0.3333, 0.069], ["C", 0.5, 0.6667, 0.069], ["C", 0.5, 0.1667, 0.069], ["C", 0.6667, 0.5, 0.069], ["C", 0.8333, 0.8333, 0.069], ["C", 0.6667, 1.0, 0.069], ["C", 0.8333, 0.3333, 0.069], ["C", 0.0, 0.6667, 0.069], ["C", 0.0, 0.1667, 0.069], ["Si", 0.1667, 0.5, 0.1106], ["Si", 0.3333, 0.8333, 0.1106], ["Si", 0.1667, 1.0, 0.1106], ["Si", 0.3333, 0.3333, 0.1106], ["Si", 0.5, 0.6667, 0.1106], ["Si", 0.5, 0.1667, 0.1106], ["Si", 0.6667, 0.5, 0.1106], ["Si", 0.8333, 0.8333, 0.1106], ["Si", 0.6667, 1.0, 0.1106], ["Si", 0.8333, 0.3333, 0.1106], ["Si", 0.0, 0.6667, 0.1106], ["Si", 0.0, 0.1667, 0.1106], ["C", 0.1667, 0.6667, 0.1245], ["C", 0.3333, 0.0, 0.1245], ["C", 0.1667, 0.1667, 0.1245], ["C", 0.3333, 0.5, 0.1245], ["C", 0.5, 0.8333, 0.1245], ["C", 0.5, 0.3333, 0.1245], ["C", 0.6667, 0.6667, 0.1245], ["C", 0.8333, 0.0, 0.1245], ["C", 0.6667, 0.1667, 0.1245], ["C", 0.8333, 0.5, 0.1245], ["C", 0.0, 0.8333, 0.1245], ["C", 0.0, 0.3333, 0.1245], ["Si", 0.1667, 0.6667, 0.1659], ["Si", 0.3333, 0.0, 0.1659], ["Si", 0.1667, 0.1667, 0.1659], ["Si", 0.3333, 0.5, 0.1659], ["Si", 0.5, 0.8333, 0.1659], ["Si", 0.5, 0.3333, 0.1659], ["Si", 0.6667, 0.6667, 0.1659], ["Si", 0.8333, 0.0, 0.1659], ["Si", 0.6667, 0.1667, 0.1659], ["Si", 0.8333, 0.5, 0.1659], ["Si", 0.0, 0.8333, 0.1659], ["Si", 0.0, 0.3333, 0.1659], ["C", 1.0, 0.5, 0.1796], ["C", 0.1667, 0.8333, 0.1796], ["C", 0.0, 0.0, 0.1796], ["C", 0.1667, 0.3333, 0.1796], ["C", 0.3333, 0.6667, 0.1796], ["C", 0.3333, 0.1667, 0.1796], ["C", 0.5, 0.5, 0.1796], ["C", 0.6667, 0.8333, 0.1796], ["C", 0.5, 1.0, 0.1796], ["C", 0.6667, 0.3333, 0.1796], ["C", 0.8333, 0.6667, 0.1796], ["C", 0.8333, 0.1667, 0.1796], ["Si", 1.0, 0.5, 0.2212], ["Si", 0.1667, 0.8333, 0.2212], ["Si", 0.0, 0.0, 0.2212], ["Si", 0.1667, 0.3333, 0.2212], ["Si", 0.3333, 0.6667, 0.2212], ["Si", 0.3333, 0.1667, 0.2212], ["Si", 0.5, 0.5, 0.2212], ["Si", 0.6667, 0.8333, 0.2212], ["Si", 0.5, 1.0, 0.2212], ["Si", 0.6667, 0.3333, 0.2212], ["Si", 0.8333, 0.6667, 0.2212], ["Si", 0.8333, 0.1667, 0.2212], ["C", 0.1667, 0.6667, 0.2351], ["C", 0.3333, 0.0, 0.2351], ["C", 0.1667, 0.1667, 0.2351], ["C", 0.3333, 0.5, 0.2351], ["C", 0.5, 0.8333, 0.2351], ["C", 0.5, 0.3333, 0.2351], ["C", 0.6667, 0.6667, 0.2351], ["C", 0.8333, 0.0, 0.2351], ["C", 0.6667, 0.1667, 0.2351], ["C", 0.8333, 0.5, 0.2351], ["C", 0.0, 0.8333, 0.2351], ["C", 0.0, 0.3333, 0.2351], ["H", 0.1667, 0.6667, 0.2586], ["H", 0.3333, 0.0, 0.2586], ["H", 0.1667, 0.1667, 0.2586], ["H", 0.3333, 0.5, 0.2586], ["H", 0.5, 0.8333, 0.2586], ["H", 0.5, 0.3333, 0.2586], ["H", 0.6667, 0.6667, 0.2586], ["H", 0.8333, 0.0, 0.2586], ["H", 0.6667, 0.1667, 0.2586], ["H", 0.8333, 0.5, 0.2586], ["H", 0.0, 0.8333, 0.2586], ["H", 0.0, 0.3333, 0.2586], ["O", 0.0895, 0.9562, 0.8229], ["Si", 0.9248, 0.8542, 0.6574], ["Si", 0.5225, 0.518, 0.8991], ["O", 0.7712, 0.4485, 0.7748], ["Si", 0.9124, 0.6541, 0.7013], ["O", 0.4573, 0.9745, 0.6391], ["O", 0.6029, 0.3542, 0.8221], ["O", 0.47, 0.8491, 0.9177], ["O", 0.2893, 0.4124, 0.8528], ["O", 0.4921, 0.9742, 0.7796], ["O", 0.1605, 0.3385, 0.6344], ["Si", 0.8202, 0.2311, 0.7194], ["O", 0.8239, 0.2029, 0.9657], ["O", 0.8487, 0.2629, 0.8763], ["Si", 0.386, 0.1435, 0.7424], ["P", 0.5235, 0.1291, 0.8975], ["Si", 0.2311, 0.2792, 0.8796], ["O", 0.5271, 0.2959, 0.6843], ["O", 0.3878, 0.5857, 0.8031], ["Si", 0.2415, 0.1049, 0.8283], ["O", 0.9886, 0.3495, 0.7284], ["O", 0.5423, 0.658, 0.9168], ["O", 0.4779, 0.6755, 0.6873], ["O", 0.1655, 0.1587, 0.9133], ["O", 0.5245, 0.8668, 0.7291], ["Si", 0.4374, 0.6972, 0.721], ["O", 0.1664, 0.4741, 0.6803], ["O", 0.3682, 0.6732, 0.9623], ["O", 0.6322, 0.4795, 0.9175], ["O", 0.0324, 0.1847, 0.6806], ["O", 0.1985, 0.5933, 0.8373], ["O", 0.4945, 0.6268, 0.7451], ["O", 0.1696, 0.8497, 0.6347], ["Si", 0.1446, 0.6599, 0.8619], ["O", 0.3706, 0.0569, 0.915], ["O", 0.023, 0.9937, 0.6363], ["O", 0.8467, 0.419, 0.922], ["O", 0.6597, 0.352, 0.9664], ["O", 0.0308, 0.5881, 0.6998], ["O", 0.8291, 0.9121, 0.6738], ["Si", 0.6613, 0.4931, 0.9517], ["O", 0.8252, 0.0289, 0.8976], ["Si", 0.3534, 0.2024, 0.6808], ["Si", 0.4354, 0.5308, 0.7743], ["Si", 0.9082, 0.341, 0.9435], ["O", 0.2181, 0.812, 0.8015], ["O", 0.312, 0.189, 0.7181], ["O", 0.7906, 0.4651, 0.8655], ["O", 0.0257, 0.0295, 0.9638], ["Si", 0.169, 0.3299, 0.669], ["O", 0.5762, 0.5136, 0.8658], ["O", 0.4972, 0.7668, 0.8652], ["O", 0.274, 0.0152, 0.7646], ["Si", 0.9081, 0.6025, 0.766], ["O", 0.3715, 0.0728, 0.8197], ["O", 0.4977, 0.2638, 0.7663], ["O", 0.3109, 0.3324, 0.6789], ["Si", 0.6236, 0.3968, 0.8562], ["O", 0.9867, 0.28, 0.9215], ["O", 0.0594, 0.2345, 0.8736], ["O", 0.703, 0.3487, 0.6409], ["O", 0.0435, 0.5787, 0.7586], ["Si", 0.3054, 0.9149, 0.6578], ["O", 0.0492, 0.5401, 0.8857], ["P", 0.4435, 0.8417, 0.8833], ["Si", 0.2575, 0.49, 0.8264], ["O", 0.9402, 0.7107, 0.7931], ["O", 0.5041, 0.5327, 0.6385], ["O", 0.8338, 0.1378, 0.6403], ["O", 0.2876, 0.3809, 0.7639], ["O", 0.0124, 0.4786, 0.9648], ["O", 0.2769, 0.7855, 0.8813], ["O", 0.7797, 0.0954, 0.6981], ["Si", 0.8802, 0.4223, 0.8872], ["O", 0.4809, 0.0218, 0.9661], ["O", 0.5315, 0.2477, 0.8768], ["O", 0.2626, 0.6159, 0.7281], ["O", 0.2506, 0.2255, 0.8053], ["O", 0.8827, 0.6664, 0.7354], ["O", 0.6264, 0.8119, 0.637], ["Si", 0.1369, 0.5989, 0.6684], ["O", 0.7694, 0.5471, 0.6835], ["O", 0.9936, 0.8061, 0.6842], ["O", 0.2006, 0.8704, 0.9621], ["O", 0.3573, 0.3934, 0.9026], ["Si", 0.6907, 0.3745, 0.676], ["O", 0.6462, 0.834, 0.9626], ["Si", 0.609, 0.3912, 0.7872], ["O", 0.6385, 0.1673, 0.9187], ["Si", 0.0888, 0.5239, 0.7297], ["O", 0.1266, 0.3664, 0.805], ["O", 0.1837, 0.313, 0.9651], ["O", 0.031, 0.5412, 0.6401], ["Si", 0.0717, 0.7997, 0.8157], ["O", 0.728, 0.1456, 0.7484], ["Si", 0.8662, 0.079, 0.6712], ["Si", 0.3436, 0.0165, 0.9496], ["O", 0.7727, 0.326, 0.6994], ["O", 0.5049, 0.0078, 0.8751], ["O", 0.3111, 0.1491, 0.9641], ["Si", 0.4917, 0.6688, 0.6522], ["O", 0.2617, 0.7634, 0.6752], ["O", 0.3004, 0.0249, 0.6804], ["O", 0.5727, 0.5195, 0.7851], ["O", 0.8413, 0.7129, 0.6363], ["P", 0.1595, 0.268, 0.7843], ["Si", 0.5091, 0.7508, 0.9398], ["Si", 0.3458, 0.9693, 0.791], ["O", 0.0489, 0.7212, 0.8472], ["P", 0.9209, 0.1825, 0.8922], ["O", 0.3449, 0.6552, 0.6361], ["Si", 0.5603, 0.0136, 0.7463], ["Si", 0.1585, 0.1691, 0.9472], ["O", 0.4808, 0.0805, 0.7273], ["O", 0.2589, 0.162, 0.8614], ["O", 0.521, 0.497, 0.9663], ["O", 0.8069, 0.6377, 0.9641], ["O", 0.3435, 0.1861, 0.6397], ["O", 0.0355, 0.1515, 0.7695]]}, "structure_after_r2scan": {"lattice_angstrom": [[9.228, 5.328, 0.0], [-9.228, 5.328, 0.0], [0.0, 0.0, 45.531]], "sites_fractional": [["Si", 0.0048, 0.5069, 0.6033], ["Si", 0.1674, 0.8369, 0.599], ["Si", 0.0053, 0.999, 0.6006], ["Si", 0.165, 0.3325, 0.5996], ["Si", 0.3335, 0.6636, 0.5997], ["Si", 0.335, 0.1719, 0.6045], ["Si", 0.5001, 0.5018, 0.602], ["Si", 0.6593, 0.829, 0.6012], ["Si", 0.4906, 0.9952, 0.603], ["Si", 0.6723, 0.3355, 0.6049], ["Si", 0.8337, 0.6739, 0.6009], ["Si", 0.8322, 0.1595, 0.6042], ["C", 0.1685, 0.6677, 0.5877], ["C", 0.3337, 0.0052, 0.5876], ["C", 0.1681, 0.1674, 0.5877], ["C", 0.3331, 0.4978, 0.5867], ["C", 0.4974, 0.8343, 0.5873], ["C", 0.5048, 0.336, 0.5902], ["C", 0.6649, 0.6665, 0.5873], ["C", 0.8327, 0.9959, 0.5891], ["C", 0.6653, 0.1639, 0.5912], ["C", 0.8358, 0.5038, 0.5901], ["C", 0.0006, 0.8332, 0.586], ["C", 0.9951, 0.3333, 0.5894], ["Si", 0.1669, 0.6663, 0.5463], ["Si", 0.3339, 0.0018, 0.5467], ["Si", 0.1674, 0.1664, 0.5466], ["Si", 0.3337, 0.4995, 0.546], ["Si", 0.4994, 0.8339, 0.5463], ["Si", 0.5011, 0.3337, 0.5477], ["Si", 0.6661, 0.6664, 0.5464], ["Si", 0.8329, 0.999, 0.547], ["Si", 0.6661, 0.1659, 0.548], ["Si", 0.8337, 0.5005, 0.5475], ["Si", 0.9999, 0.8333, 0.5457], ["Si", 0.998, 0.3332, 0.5472], ["C", 0.1667, 0.5, 0.5329], ["C", 0.3333, 0.8333, 0.5329], ["C", 0.1667, 1.0, 0.5329], ["C", 0.3333, 0.3333, 0.5329], ["C", 0.5, 0.6667, 0.5329], ["C", 0.5, 0.1667, 0.5329], ["C", 0.6667, 0.5, 0.5329], ["C", 0.8333, 0.8333, 0.5329], ["C", 0.6667, 1.0, 0.5329], ["C", 0.8333, 0.3333, 0.5329], ["C", 0.0, 0.6667, 0.5329], ["C", 0.0, 0.1667, 0.5329], ["Si", 0.1667, 0.5, 0.4913], ["Si", 0.3333, 0.8333, 0.4913], ["Si", 0.1667, 1.0, 0.4913], ["Si", 0.3333, 0.3333, 0.4913], ["Si", 0.5, 0.6667, 0.4913], ["Si", 0.5, 0.1667, 0.4913], ["Si", 0.6667, 0.5, 0.4913], ["Si", 0.8333, 0.8333, 0.4913], ["Si", 0.6667, 1.0, 0.4913], ["Si", 0.8333, 0.3333, 0.4913], ["Si", 0.0, 0.6667, 0.4913], ["Si", 0.0, 0.1667, 0.4913], ["C", 0.1667, 0.6667, 0.4774], ["C", 0.3333, 0.0, 0.4774], ["C", 0.1667, 0.1667, 0.4774], ["C", 0.3333, 0.5, 0.4774], ["C", 0.5, 0.8333, 0.4774], ["C", 0.5, 0.3333, 0.4774], ["C", 0.6667, 0.6667, 0.4774], ["C", 0.8333, 0.0, 0.4774], ["C", 0.6667, 0.1667, 0.4774], ["C", 0.8333, 0.5, 0.4774], ["C", 0.0, 0.8333, 0.4774], ["C", 0.0, 0.3333, 0.4774], ["Si", 0.1667, 0.6667, 0.436], ["Si", 0.3333, 0.0, 0.436], ["Si", 0.1667, 0.1667, 0.436], ["Si", 0.3333, 0.5, 0.436], ["Si", 0.5, 0.8333, 0.436], ["Si", 0.5, 0.3333, 0.436], ["Si", 0.6667, 0.6667, 0.436], ["Si", 0.8333, 0.0, 0.436], ["Si", 0.6667, 0.1667, 0.436], ["Si", 0.8333, 0.5, 0.436], ["Si", 0.0, 0.8333, 0.436], ["Si", 0.0, 0.3333, 0.436], ["C", 1.0, 0.5, 0.4223], ["C", 0.1667, 0.8333, 0.4223], ["C", 0.0, 0.0, 0.4223], ["C", 0.1667, 0.3333, 0.4223], ["C", 0.3333, 0.6667, 0.4223], ["C", 0.3333, 0.1667, 0.4223], ["C", 0.5, 0.5, 0.4223], ["C", 0.6667, 0.8333, 0.4223], ["C", 0.5, 1.0, 0.4223], ["C", 0.6667, 0.3333, 0.4223], ["C", 0.8333, 0.6667, 0.4223], ["C", 0.8333, 0.1667, 0.4223], ["Si", 1.0, 0.5, 0.3807], ["Si", 0.1667, 0.8333, 0.3807], ["Si", 0.0, 0.0, 0.3807], ["Si", 0.1667, 0.3333, 0.3807], ["Si", 0.3333, 0.6667, 0.3807], ["Si", 0.3333, 0.1667, 0.3807], ["Si", 0.5, 0.5, 0.3807], ["Si", 0.6667, 0.8333, 0.3807], ["Si", 0.5, 1.0, 0.3807], ["Si", 0.6667, 0.3333, 0.3807], ["Si", 0.8333, 0.6667, 0.3807], ["Si", 0.8333, 0.1667, 0.3807], ["C", 0.1667, 0.6667, 0.3668], ["C", 0.3333, 0.0, 0.3668], ["C", 0.1667, 0.1667, 0.3668], ["C", 0.3333, 0.5, 0.3668], ["C", 0.5, 0.8333, 0.3668], ["C", 0.5, 0.3333, 0.3668], ["C", 0.6667, 0.6667, 0.3668], ["C", 0.8333, 0.0, 0.3668], ["C", 0.6667, 0.1667, 0.3668], ["C", 0.8333, 0.5, 0.3668], ["C", 0.0, 0.8333, 0.3668], ["C", 0.0, 0.3333, 0.3668], ["H", 0.1667, 0.6667, 0.3433], ["H", 0.3333, 0.0, 0.3433], ["H", 0.1667, 0.1667, 0.3433], ["H", 0.3333, 0.5, 0.3433], ["H", 0.5, 0.8333, 0.3433], ["H", 0.5, 0.3333, 0.3433], ["H", 0.6667, 0.6667, 0.3433], ["H", 0.8333, 0.0, 0.3433], ["H", 0.6667, 0.1667, 0.3433], ["H", 0.8333, 0.5, 0.3433], ["H", 0.0, 0.8333, 0.3433], ["H", 0.0, 0.3333, 0.3433], ["Si", 0.0027, 0.4952, 0.9998], ["Si", 0.1692, 0.8349, 0.9984], ["Si", 0.0002, 0.0013, 0.9993], ["Si", 0.1689, 0.3292, 0.0004], ["Si", 0.3386, 0.6663, 0.9979], ["Si", 0.3304, 0.1645, 0.0026], ["Si", 0.5008, 0.4984, 0.0013], ["Si", 0.6626, 0.8324, 0.9982], ["Si", 0.4975, 0.0023, 0.0012], ["Si", 0.6655, 0.3326, 0.0016], ["Si", 0.8299, 0.6616, 0.9993], ["Si", 0.8315, 0.1704, 0.0001], ["C", 0.1694, 0.667, 0.0112], ["C", 0.3304, 0.9987, 0.015], ["C", 0.1654, 0.1638, 0.0152], ["C", 0.3334, 0.4992, 0.0131], ["C", 0.4992, 0.8346, 0.0132], ["C", 0.4974, 0.3304, 0.0149], ["C", 0.667, 0.6684, 0.0138], ["C", 0.8314, 0.9998, 0.0116], ["C", 0.6647, 0.1661, 0.0145], ["C", 0.8362, 0.4989, 0.014], ["C", 0.999, 0.8313, 0.0114], ["C", 0.0027, 0.3308, 0.0143], ["Si", 0.1675, 0.667, 0.0543], ["Si", 0.3324, 0.9995, 0.0559], ["Si", 0.1663, 0.1661, 0.056], ["Si", 0.3331, 0.5001, 0.055], ["Si", 0.4998, 0.8333, 0.0549], ["Si", 0.4991, 0.3324, 0.056], ["Si", 0.6669, 0.6676, 0.0551], ["Si", 0.8327, 0.9997, 0.0545], ["Si", 0.6663, 0.1665, 0.0557], ["Si", 0.8342, 0.4999, 0.0552], ["Si", 0.9997, 0.8326, 0.0544], ["Si", 0.0006, 0.3327, 0.0554], ["C", 0.1667, 0.5, 0.069], ["C", 0.3333, 0.8333, 0.069], ["C", 0.1667, 1.0, 0.069], ["C", 0.3333, 0.3333, 0.069], ["C", 0.5, 0.6667, 0.069], ["C", 0.5, 0.1667, 0.069], ["C", 0.6667, 0.5, 0.069], ["C", 0.8333, 0.8333, 0.069], ["C", 0.6667, 1.0, 0.069], ["C", 0.8333, 0.3333, 0.069], ["C", 0.0, 0.6667, 0.069], ["C", 0.0, 0.1667, 0.069], ["Si", 0.1667, 0.5, 0.1106], ["Si", 0.3333, 0.8333, 0.1106], ["Si", 0.1667, 1.0, 0.1106], ["Si", 0.3333, 0.3333, 0.1106], ["Si", 0.5, 0.6667, 0.1106], ["Si", 0.5, 0.1667, 0.1106], ["Si", 0.6667, 0.5, 0.1106], ["Si", 0.8333, 0.8333, 0.1106], ["Si", 0.6667, 1.0, 0.1106], ["Si", 0.8333, 0.3333, 0.1106], ["Si", 0.0, 0.6667, 0.1106], ["Si", 0.0, 0.1667, 0.1106], ["C", 0.1667, 0.6667, 0.1245], ["C", 0.3333, 0.0, 0.1245], ["C", 0.1667, 0.1667, 0.1245], ["C", 0.3333, 0.5, 0.1245], ["C", 0.5, 0.8333, 0.1245], ["C", 0.5, 0.3333, 0.1245], ["C", 0.6667, 0.6667, 0.1245], ["C", 0.8333, 0.0, 0.1245], ["C", 0.6667, 0.1667, 0.1245], ["C", 0.8333, 0.5, 0.1245], ["C", 0.0, 0.8333, 0.1245], ["C", 0.0, 0.3333, 0.1245], ["Si", 0.1667, 0.6667, 0.1659], ["Si", 0.3333, 0.0, 0.1659], ["Si", 0.1667, 0.1667, 0.1659], ["Si", 0.3333, 0.5, 0.1659], ["Si", 0.5, 0.8333, 0.1659], ["Si", 0.5, 0.3333, 0.1659], ["Si", 0.6667, 0.6667, 0.1659], ["Si", 0.8333, 0.0, 0.1659], ["Si", 0.6667, 0.1667, 0.1659], ["Si", 0.8333, 0.5, 0.1659], ["Si", 0.0, 0.8333, 0.1659], ["Si", 0.0, 0.3333, 0.1659], ["C", 1.0, 0.5, 0.1796], ["C", 0.1667, 0.8333, 0.1796], ["C", 0.0, 0.0, 0.1796], ["C", 0.1667, 0.3333, 0.1796], ["C", 0.3333, 0.6667, 0.1796], ["C", 0.3333, 0.1667, 0.1796], ["C", 0.5, 0.5, 0.1796], ["C", 0.6667, 0.8333, 0.1796], ["C", 0.5, 1.0, 0.1796], ["C", 0.6667, 0.3333, 0.1796], ["C", 0.8333, 0.6667, 0.1796], ["C", 0.8333, 0.1667, 0.1796], ["Si", 1.0, 0.5, 0.2212], ["Si", 0.1667, 0.8333, 0.2212], ["Si", 0.0, 0.0, 0.2212], ["Si", 0.1667, 0.3333, 0.2212], ["Si", 0.3333, 0.6667, 0.2212], ["Si", 0.3333, 0.1667, 0.2212], ["Si", 0.5, 0.5, 0.2212], ["Si", 0.6667, 0.8333, 0.2212], ["Si", 0.5, 1.0, 0.2212], ["Si", 0.6667, 0.3333, 0.2212], ["Si", 0.8333, 0.6667, 0.2212], ["Si", 0.8333, 0.1667, 0.2212], ["C", 0.1667, 0.6667, 0.2351], ["C", 0.3333, 0.0, 0.2351], ["C", 0.1667, 0.1667, 0.2351], ["C", 0.3333, 0.5, 0.2351], ["C", 0.5, 0.8333, 0.2351], ["C", 0.5, 0.3333, 0.2351], ["C", 0.6667, 0.6667, 0.2351], ["C", 0.8333, 0.0, 0.2351], ["C", 0.6667, 0.1667, 0.2351], ["C", 0.8333, 0.5, 0.2351], ["C", 0.0, 0.8333, 0.2351], ["C", 0.0, 0.3333, 0.2351], ["H", 0.1667, 0.6667, 0.2586], ["H", 0.3333, 0.0, 0.2586], ["H", 0.1667, 0.1667, 0.2586], ["H", 0.3333, 0.5, 0.2586], ["H", 0.5, 0.8333, 0.2586], ["H", 0.5, 0.3333, 0.2586], ["H", 0.6667, 0.6667, 0.2586], ["H", 0.8333, 0.0, 0.2586], ["H", 0.6667, 0.1667, 0.2586], ["H", 0.8333, 0.5, 0.2586], ["H", 0.0, 0.8333, 0.2586], ["H", 0.0, 0.3333, 0.2586], ["O", 0.0789, 0.9389, 0.8225], ["Si", 0.9214, 0.8483, 0.6573], ["Si", 0.5171, 0.5057, 0.8987], ["O", 0.7633, 0.4302, 0.7738], ["Si", 0.9066, 0.646, 0.7013], ["O", 0.4534, 0.9695, 0.6387], ["O", 0.5951, 0.3384, 0.8216], ["O", 0.4657, 0.8374, 0.9172], ["O", 0.277, 0.3946, 0.8522], ["O", 0.4792, 0.9548, 0.7786], ["O", 0.1578, 0.3338, 0.6344], ["Si", 0.812, 0.2208, 0.7192], ["O", 0.8231, 0.1978, 0.9653], ["O", 0.8423, 0.2452, 0.8764], ["Si", 0.3772, 0.127, 0.7419], ["P", 0.5155, 0.1155, 0.8969], ["Si", 0.2236, 0.2633, 0.8792], ["O", 0.5229, 0.2882, 0.6836], ["O", 0.3804, 0.5667, 0.8026], ["Si", 0.231, 0.0874, 0.8279], ["O", 0.9811, 0.3393, 0.7278], ["O", 0.5343, 0.6448, 0.9166], ["O", 0.4714, 0.6632, 0.6869], ["O", 0.1638, 0.1485, 0.9135], ["O", 0.5212, 0.8536, 0.7283], ["Si", 0.4315, 0.684, 0.7207], ["O", 0.1604, 0.467, 0.6801], ["O", 0.3652, 0.6673, 0.9622], ["O", 0.6279, 0.4693, 0.9173], ["O", 0.0267, 0.1782, 0.6802], ["O", 0.1931, 0.5797, 0.8358], ["O", 0.4859, 0.6096, 0.7443], ["O", 0.1665, 0.8434, 0.6345], ["Si", 0.139, 0.6433, 0.861], ["O", 0.3632, 0.0427, 0.9146], ["O", 0.0204, 0.9877, 0.6363], ["O", 0.8439, 0.4082, 0.9214], ["O", 0.6591, 0.3478, 0.9661], ["O", 0.026, 0.5809, 0.6995], ["O", 0.8247, 0.9061, 0.6732], ["Si", 0.6591, 0.4879, 0.9514], ["O", 0.819, 0.0163, 0.9001], ["Si", 0.3492, 0.1959, 0.6805], ["Si", 0.4287, 0.5136, 0.7736], ["Si", 0.9086, 0.3352, 0.9432], ["O", 0.2059, 0.7949, 0.8007], ["O", 0.3087, 0.1798, 0.7178], ["O", 0.782, 0.4455, 0.865], ["O", 0.0233, 0.0249, 0.9637], ["Si", 0.1644, 0.3231, 0.6691], ["O", 0.5697, 0.499, 0.8653], ["O", 0.4962, 0.7566, 0.8646], ["O", 0.263, 0.9983, 0.7636], ["Si", 0.8988, 0.5866, 0.7658], ["O", 0.3604, 0.0551, 0.8189], ["O", 0.4903, 0.2436, 0.7661], ["O", 0.3058, 0.3255, 0.6791], ["Si", 0.6157, 0.3811, 0.8556], ["O", 0.9866, 0.2729, 0.9213], ["O", 0.0498, 0.2128, 0.8738], ["O", 0.7014, 0.344, 0.6406], ["O", 0.0369, 0.5679, 0.758], ["Si", 0.3017, 0.9083, 0.6575], ["O", 0.0438, 0.5202, 0.8843], ["P", 0.4391, 0.828, 0.8828], ["Si", 0.2483, 0.4723, 0.8254], ["O", 0.9277, 0.6913, 0.7934], ["O", 0.4999, 0.527, 0.6379], ["O", 0.8303, 0.1328, 0.6399], ["O", 0.2812, 0.3637, 0.7632], ["O", 0.0102, 0.4741, 0.9644], ["O", 0.2723, 0.768, 0.8805], ["O", 0.7716, 0.0877, 0.6972], ["Si", 0.8742, 0.4057, 0.8865], ["O", 0.4783, 0.0173, 0.9658], ["O", 0.52, 0.2315, 0.8759], ["O", 0.2565, 0.6056, 0.7277], ["O", 0.2401, 0.2072, 0.8047], ["O", 0.8737, 0.6526, 0.7354], ["O", 0.6217, 0.8057, 0.6367], ["Si", 0.1335, 0.5932, 0.6681], ["O", 0.7653, 0.5399, 0.6829], ["O", 0.988, 0.7983, 0.6842], ["O", 0.1978, 0.8643, 0.9621], ["O", 0.3515, 0.3818, 0.9017], ["Si", 0.6867, 0.3672, 0.6756], ["O", 0.6428, 0.8264, 0.9622], ["Si", 0.6017, 0.373, 0.7865], ["O", 0.6318, 0.1582, 0.918], ["Si", 0.0825, 0.5136, 0.7292], ["O", 0.1178, 0.3494, 0.8039], ["O", 0.1823, 0.3079, 0.9648], ["O", 0.0285, 0.537, 0.6398], ["Si", 0.0608, 0.7822, 0.8156], ["O", 0.7183, 0.1324, 0.7478], ["Si", 0.8609, 0.0727, 0.6707], ["Si", 0.3399, 0.0091, 0.9494], ["O", 0.7675, 0.3187, 0.6993], ["O", 0.4978, 0.994, 0.8747], ["O", 0.3089, 0.1438, 0.9637], ["Si", 0.4875, 0.6621, 0.6518], ["O", 0.2583, 0.7576, 0.6752], ["O", 0.2932, 0.0184, 0.6795], ["O", 0.566, 0.5014, 0.7837], ["O", 0.8383, 0.7082, 0.636], ["P", 0.1519, 0.2514, 0.7833], ["Si", 0.5054, 0.7409, 0.9396], ["Si", 0.334, 0.9518, 0.7902], ["O", 0.0419, 0.7045, 0.8471], ["P", 0.9154, 0.168, 0.8931], ["O", 0.3409, 0.6502, 0.636], ["Si", 0.5514, 0.9981, 0.7457], ["Si", 0.1574, 0.163, 0.9472], ["O", 0.4695, 0.0615, 0.7263], ["O", 0.2506, 0.1462, 0.8608], ["O", 0.519, 0.4919, 0.966], ["O", 0.8043, 0.6331, 0.9636], ["O", 0.34, 0.1834, 0.6394], ["O", 0.0297, 0.137, 0.7678]]}, "definitions": "The barrier for holes is the channel's valence edge less the insulator's, and that for electrons is the insulator's conduction edge less the channel's. By our own rule, the glass's valence edge passes over one filled level for every 20 anions, which in oxides usually puts it 0.2 to 0.7 eV under the highest, and with nitrogen can put it further. Its conduction edge passes over up to as many empty levels that are spread over fewer than ten atoms.", "run_times": ["r²SCAN and HSE06 on the channel's crystal (8 atoms): 8 s on 16 vCPUs (Intel Xeon).", "melt, quench and vibrations of the glass with PET-MAD, 6 runs (116 atoms): 1,612 to 3,331 s each on 4 vCPUs (AMD EPYC, Intel Xeon).", "r²SCAN relaxation of the glass in the DFT code, 6 runs (116 atoms): 200 to 483 s each on 16 vCPUs (AMD EPYC).", "levels of the glass in the DFT code, once with HSE06 and twice with dielectric-dependent PBE0, 6 runs (116 atoms): 255 to 432 s each on 16 vCPUs (AMD EPYC, Intel Xeon).", "melt and quench of the insulator on the channel with PET-MAD, 10 runs (287 atoms): 837 to 2,538 s each on 16 vCPUs (AMD EPYC, Intel Xeon).", "r²SCAN relaxation of the stack in the DFT code, 10 runs (383 atoms): 173 to 317 s each on 16 vCPUs (AMD EPYC)."]}